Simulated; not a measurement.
{"series": "Loss of X from BX3 as a radical, in the gas", "what_changes": "the ligand X", "about": "These values are gathered from the members' own records, and the series may have further members that aren't given here. A pair of members is compared in the methods that have both. The methods disagree on it if two put it in opposite orders, each by more than any stated margin, and it's otherwise too close to tell if one is within that margin. Signs are counted likewise. A percentage is null where the mean size is within the margin. Agreement between methods doesn't show that they're right.", "quantities": [{"quantity": "the reaction's enthalpy at 298 K, in kJ/mol", "methods_and_checks": ["Single points, in Gaussian bases, on PBE0-D3(BJ) structures, with shared vibrational and spin–orbit terms. CCSD(T) is in a triple-zeta basis, with MP2's correction to quadruple zeta. A member may never have been made. The check that follows covers only the members that are marked as within it. On 36 measured main-group bond enthalpies (nearly all to H, halogens or alkyls, and none of them to Ga or In), ωB97M-V is off by a mean of 10 kJ/mol (3.1%), and passes the marks that were set beforehand."], "members": [{"member": "BH3 (X = H)", "ωB97M-V": 444.8, "PBE0-D3(BJ)": 423.9, "r²SCAN-D4": 421.3, "ωB97M(2)": 441.0, "CCSD(T)": 438.9}, {"member": "BMe3 (X = Me)", "ωB97M-V": 439.2, "PBE0-D3(BJ)": 420.7, "r²SCAN-D4": 399.6, "ωB97M(2)": 437.4, "CCSD(T)": 428.7}, {"member": "BEt3 (X = Et)", "ωB97M-V": 423.4, "PBE0-D3(BJ)": 401.4, "r²SCAN-D4": 381.8, "ωB97M(2)": 422.0, "CCSD(T)": 415.5}, {"member": "B(nPr)3 (X = nPr, propyl)", "ωB97M-V": 421.6, "PBE0-D3(BJ)": 397.5, "r²SCAN-D4": 377.4, "ωB97M(2)": 419.3, "CCSD(T)": 413.4}, {"member": "B(iPr)3 (X = iPr, isopropyl)", "ωB97M-V": 407.8, "PBE0-D3(BJ)": 381.0, "r²SCAN-D4": 360.4, "ωB97M(2)": 406.9, "CCSD(T)": 402.6}, {"member": "B(iBu)3 (X = iBu, isobutyl)", "ωB97M-V": 424.7, "PBE0-D3(BJ)": 399.2, "r²SCAN-D4": 378.7, "ωB97M(2)": 421.4, "CCSD(T)": 415.6}, {"member": "B(tBu)3 (X = tBu, tert-butyl)", "ωB97M-V": 318.5, "PBE0-D3(BJ)": 285.5, "r²SCAN-D4": 263.9, "ωB97M(2)": 318.8, "CCSD(T)": 317.9}, {"member": "B(CF3)3 (X = CF3, trifluoromethyl)", "ωB97M-V": 431.7, "PBE0-D3(BJ)": 399.2, "r²SCAN-D4": 389.1, "ωB97M(2)": 425.1, "CCSD(T)": 420.9}, {"member": "B(vinyl)3 (X = vinyl, vinyl)", "ωB97M-V": 452.2, "PBE0-D3(BJ)": 427.6, "r²SCAN-D4": 397.7, "ωB97M(2)": 465.2, "CCSD(T)": 458.4}, {"member": "BPh3 (X = Ph)", "ωB97M-V": 498.8, "PBE0-D3(BJ)": 474.3, "r²SCAN-D4": 450.0, "ωB97M(2)": 500.0, "CCSD(T)": 490.4}, {"member": "B(SiH3)3 (X = SiH3, silyl)", "ωB97M-V": 343.9, "PBE0-D3(BJ)": 332.9, "r²SCAN-D4": 318.0, "ωB97M(2)": 343.4, "CCSD(T)": 337.2}, {"member": "B(SiMe3)3 (X = SiMe3, trimethylsilyl)", "ωB97M-V": 355.7, "PBE0-D3(BJ)": 338.5, "r²SCAN-D4": 321.6, "ωB97M(2)": 351.1, "CCSD(T)": 347.6}, {"member": "BF3 (X = F)", "ωB97M-V": 712.7, "PBE0-D3(BJ)": 691.0, "r²SCAN-D4": 692.6, "ωB97M(2)": 705.4, "CCSD(T)": 710.5}, {"member": "BCl3 (X = Cl)", "ωB97M-V": 503.8, "PBE0-D3(BJ)": 488.6, "r²SCAN-D4": 481.4, "ωB97M(2)": 497.6, "CCSD(T)": 488.1}, {"member": "BBr3 (X = Br)", "ωB97M-V": 410.6, "PBE0-D3(BJ)": 405.6, "r²SCAN-D4": 397.9, "ωB97M(2)": 415.6, "CCSD(T)": 409.3}, {"member": "B(NCO)3 (X = NCO, isocyanato)", "ωB97M-V": 553.6, "PBE0-D3(BJ)": 538.5, "r²SCAN-D4": 522.3, "ωB97M(2)": 557.1, "CCSD(T)": 548.1}, {"member": "B(NH2)3 (X = NH2, amido)", "ωB97M-V": 527.4, "PBE0-D3(BJ)": 504.5, "r²SCAN-D4": 487.5, "ωB97M(2)": 524.6, "CCSD(T)": 516.0}, {"member": "B(NHMe)3 (X = NHMe, methylamido)", "ωB97M-V": 499.7, "PBE0-D3(BJ)": 474.1, "r²SCAN-D4": 455.6, "ωB97M(2)": 496.8, "CCSD(T)": 491.0}, {"member": "B(NHtBu)3 (X = NHtBu, tert-butylamido)", "ωB97M-V": 482.7, "PBE0-D3(BJ)": 452.4, "r²SCAN-D4": 432.3, "ωB97M(2)": 478.2, "CCSD(T)": 473.0}, {"member": "B(NEtMe)3 (X = NEtMe, ethylmethylamido)", "ωB97M-V": 460.7, "PBE0-D3(BJ)": 432.2, "r²SCAN-D4": 413.3, "ωB97M(2)": 459.1, "CCSD(T)": 454.7}, {"member": "B(NEt2)3 (X = NEt2, diethylamido)", "ωB97M-V": 459.0, "PBE0-D3(BJ)": 427.7, "r²SCAN-D4": 409.5, "ωB97M(2)": 455.7, "CCSD(T)": 451.9}, {"member": "B(NiPr2)3 (X = NiPr2, diisopropylamido)", "ωB97M-V": 407.6, "PBE0-D3(BJ)": 373.8, "r²SCAN-D4": 349.9, "ωB97M(2)": 400.6}, {"member": "B(hmds)3 (X = hmds, bis(trimethylsilyl)amido)", "ωB97M-V": 466.9, "PBE0-D3(BJ)": 430.8, "r²SCAN-D4": 399.8, "ωB97M(2)": 451.0}, {"member": "B(OH)3 (X = OH, hydroxo)", "ωB97M-V": 617.7, "PBE0-D3(BJ)": 596.8, "r²SCAN-D4": 589.1, "ωB97M(2)": 615.5, "CCSD(T)": 613.5}, {"member": "B(OMe)3 (X = OMe, methoxo)", "ωB97M-V": 564.3, "PBE0-D3(BJ)": 534.5, "r²SCAN-D4": 526.1, "ωB97M(2)": 564.0, "CCSD(T)": 566.4}, {"member": "B(OEt)3 (X = OEt, ethoxo)", "ωB97M-V": 566.2, "PBE0-D3(BJ)": 535.7, "r²SCAN-D4": 525.5, "ωB97M(2)": 565.3, "CCSD(T)": 568.9}, {"member": "B(OiPr)3 (X = OiPr, isopropoxo)", "ωB97M-V": 574.2, "PBE0-D3(BJ)": 542.4, "r²SCAN-D4": 533.0, "ωB97M(2)": 571.7, "CCSD(T)": 574.2}, {"member": "B(OtBu)3 (X = OtBu, tert-butoxo)", "ωB97M-V": 562.9, "PBE0-D3(BJ)": 528.2, "r²SCAN-D4": 518.0, "ωB97M(2)": 558.7, "CCSD(T)": 561.3}, {"member": "B(OSiMe3)3 (X = OSiMe3, trimethylsiloxo)", "ωB97M-V": 633.5, "PBE0-D3(BJ)": 606.5, "r²SCAN-D4": 592.7, "ωB97M(2)": 630.0, "CCSD(T)": 633.1}, {"member": "B(SH)3 (X = SH, sulfanyl)", "ωB97M-V": 426.4, "PBE0-D3(BJ)": 414.5, "r²SCAN-D4": 401.2, "ωB97M(2)": 425.8, "CCSD(T)": 416.6}, {"member": "B(SMe)3 (X = SMe, methanethiolato)", "ωB97M-V": 416.6, "PBE0-D3(BJ)": 401.6, "r²SCAN-D4": 387.3, "ωB97M(2)": 417.7, "CCSD(T)": 410.3}], "agreement": {"margin": 4.0, "all methods": {"on_each_member's_sign": {"agree": 31, "disagree": 0}, "on_each_pair's_order": {"agree": 411, "disagree": 19, "too_close_to_tell": 35}}, "PBE0-D3(BJ) against ωB97M-V": {"on_each_member's_sign": {"agree": 31, "disagree": 0}, "on_each_pair's_order": {"agree": 428, "disagree": 7, "too_close_to_tell": 30}, "mean_difference": -24.1, "mean_absolute_difference_as_percent_of_the_mean_size": 5.0, "mean_absolute_difference_in_changes_between_members_as_percent_of_their_mean_size": 9.0}, "r²SCAN-D4 against ωB97M-V": {"on_each_member's_sign": {"agree": 31, "disagree": 0}, "on_each_pair's_order": {"agree": 421, "disagree": 16, "too_close_to_tell": 28}, "mean_difference": -39.8, "mean_absolute_difference_as_percent_of_the_mean_size": 8.3, "mean_absolute_difference_in_changes_between_members_as_percent_of_their_mean_size": 14.0}, "ωB97M(2) against ωB97M-V": {"on_each_member's_sign": {"agree": 31, "disagree": 0}, "on_each_pair's_order": {"agree": 436, "disagree": 5, "too_close_to_tell": 24}, "mean_difference": -2.15, "mean_absolute_difference_as_percent_of_the_mean_size": 0.8, "mean_absolute_difference_in_changes_between_members_as_percent_of_their_mean_size": 4.8}, "CCSD(T) against ωB97M-V": {"on_each_member's_sign": {"agree": 29, "disagree": 0}, "on_each_pair's_order": {"agree": 388, "disagree": 1, "too_close_to_tell": 17}, "mean_difference": -5.53, "mean_absolute_difference_as_percent_of_the_mean_size": 1.3, "mean_absolute_difference_in_changes_between_members_as_percent_of_their_mean_size": 5.4}}}, {"quantity": "the length of the bond that breaks, in Å", "methods_and_checks": ["Relaxed in PBE0-D3(BJ), in the DFT code. On 33 measured gas-phase bond lengths, PBE0-D3(BJ) is off by a mean of 0.009 Å (0.5%), and passes the marks that were set beforehand."], "members": [{"member": "BH3 (X = H)", "PBE0-D3(BJ)": 1.193}, {"member": "BMe3 (X = Me)", "PBE0-D3(BJ)": 1.568}, {"member": "BEt3 (X = Et)", "PBE0-D3(BJ)": 1.572}, {"member": "B(nPr)3 (X = nPr, propyl)", "PBE0-D3(BJ)": 1.575}, {"member": "B(iPr)3 (X = iPr, isopropyl)", "PBE0-D3(BJ)": 1.58}, {"member": "B(iBu)3 (X = iBu, isobutyl)", "PBE0-D3(BJ)": 1.576}, {"member": "B(tBu)3 (X = tBu, tert-butyl)", "PBE0-D3(BJ)": 1.625}, {"member": "B(CF3)3 (X = CF3, trifluoromethyl)", "PBE0-D3(BJ)": 1.604}, {"member": "B(vinyl)3 (X = vinyl, vinyl)", "PBE0-D3(BJ)": 1.555}, {"member": "BPh3 (X = Ph)", "PBE0-D3(BJ)": 1.558}, {"member": "B(SiH3)3 (X = SiH3, silyl)", "PBE0-D3(BJ)": 1.999}, {"member": "B(SiMe3)3 (X = SiMe3, trimethylsilyl)", "PBE0-D3(BJ)": 2.011}, {"member": "BF3 (X = F)", "PBE0-D3(BJ)": 1.311}, {"member": "BCl3 (X = Cl)", "PBE0-D3(BJ)": 1.737}, {"member": "BBr3 (X = Br)", "PBE0-D3(BJ)": 1.894}, {"member": "B(NCO)3 (X = NCO, isocyanato)", "PBE0-D3(BJ)": 1.424}, {"member": "B(NH2)3 (X = NH2, amido)", "PBE0-D3(BJ)": 1.426}, {"member": "B(NHMe)3 (X = NHMe, methylamido)", "PBE0-D3(BJ)": 1.428}, {"member": "B(NHtBu)3 (X = NHtBu, tert-butylamido)", "PBE0-D3(BJ)": 1.433}, {"member": "B(NEtMe)3 (X = NEtMe, ethylmethylamido)", "PBE0-D3(BJ)": 1.437}, {"member": "B(NEt2)3 (X = NEt2, diethylamido)", "PBE0-D3(BJ)": 1.439}, {"member": "B(NiPr2)3 (X = NiPr2, diisopropylamido)", "PBE0-D3(BJ)": 1.448}, {"member": "B(hmds)3 (X = hmds, bis(trimethylsilyl)amido)", "PBE0-D3(BJ)": 1.474}, {"member": "B(OH)3 (X = OH, hydroxo)", "PBE0-D3(BJ)": 1.366}, {"member": "B(OMe)3 (X = OMe, methoxo)", "PBE0-D3(BJ)": 1.363}, {"member": "B(OEt)3 (X = OEt, ethoxo)", "PBE0-D3(BJ)": 1.364}, {"member": "B(OiPr)3 (X = OiPr, isopropoxo)", "PBE0-D3(BJ)": 1.364}, {"member": "B(OtBu)3 (X = OtBu, tert-butoxo)", "PBE0-D3(BJ)": 1.365}, {"member": "B(OSiMe3)3 (X = OSiMe3, trimethylsiloxo)", "PBE0-D3(BJ)": 1.364}, {"member": "B(SH)3 (X = SH, sulfanyl)", "PBE0-D3(BJ)": 1.801}, {"member": "B(SMe)3 (X = SMe, methanethiolato)", "PBE0-D3(BJ)": 1.798}]}]}